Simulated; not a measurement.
{"material": "amorphous SiO₂/largely crystalline HfO₂ with an oxide layer of 50% Li and 50% Ti", "family": "dipole layers between amorphous silica and largely crystalline hafnia", "design": {"dopant": "Li", "codopant": "Ti", "share": 50}, "added_cations_1e14_per_cm2": {"Li": 3.63, "Ti": 3.63}, "method": "Learned potentials made this structure. NEP89 quenched the two films, and PET-MAD relaxed them, and then, with every mass set to 25 u, melted the middle of the stack at 5000 K, held it at 3200 K for 4.5 ps, cooled it to 1400 K in 9 ps and then to 100 K, and relaxed it. r²SCAN at 500 eV (PAW, Γ point, dipole correction) then relaxed it for up to 12 steps, towards 0.12 eV/Å. Atoms tagged 0 stayed where the potentials put them, and those tagged 2 moved as one body. The undoped stacks' and crystalline oxides' values were calculated beforehand in the DFT code, with the same PAW files. A threshold shift is the vacuum step of a blank, which is the same stack with a layer of HfO₂, less this stack's.", "check_against_measurements": "This method missed its check: for six elements, differences between mean shifts were 0.32 V off, where 0.25 was allowed and predicting no change gives 0.44. That supports a large change's direction, and not its size. The other quantities are unchecked. No measured shift was compared for Li. Measured with Ti alone, in other stacks: about +0.25 V for 1 nm of its oxide (Maeng et al., Applied Physics Letters 96, 082905, 2010).", "limits": "There is no silicon channel, gate metal or fixed charge, and the layer was put at the interface by hand. The potentials have no explicit long-range electrostatics. PET-MAD's energies favour large dipoles more than r²SCAN's do, so it probably exaggerates differences between layers. The slab's free faces can set its gap. The melt's height is fixed by an assumed volume for each oxide, which the added thickness mostly repeats.", "note": "This is one small glass. Its step scatters from glass to glass by 0.6 to 1.2 V, depending on the layer, so only the mean of many is a prediction. A state's shares are as the DFT code divides it among the atoms, and another division would give other shares.", "zero_of_the_shifts": "The blank only adds HfO₂ to HfO₂, which should shift nothing, yet its vacuum step lies 0.26 ± 0.05 V from that of the stack with no layer, for an unknown cause. So the zero of these shifts is unsure by about that much, and those from the blank were mostly more negative than the measured ones.", "threshold_shift_of_all_cells_V": {"mean": -0.652, "standard_error": 0.075, "cells": 128, "mean_from_the_stack_with_no_layer": -0.387}, "r2SCAN": {"vacuum_step_hafnia_less_silica_eV": -0.907, "slab_gap_eV": 3.444, "highest_filled_state_shares": {"O": 0.95, "Si": 0.0, "Hf": 0.05, "Ti": 0.0, "Li": 0.0}, "lowest_empty_state_shares": {"O": 0.19, "Si": 0.01, "Hf": 0.02, "Ti": 0.78, "Li": 0.0}, "threshold_shift_V": -1.478, "largest_force_left_eV_per_angstrom": 0.059, "dopants": {"Li": {"effective_coordination_number": 3.05, "oxygen_bond_angstrom": 1.916, "share_of_its_oxygens_on_Si": 0.58, "share_of_its_oxygens_on_Hf": 0.75}, "Ti": {"effective_coordination_number": 4.65, "oxygen_bond_angstrom": 1.886, "share_of_its_oxygens_on_Si": 0.11, "share_of_its_oxygens_on_Hf": 0.89}}, "Si_O_Si_bridges": 43, "oxygens_on_one_Si": 10, "O_O_bonds": 0}, "structure_from_the_learned_potentials": {"cell_angstrom": [10.5, 10.5, 28.0], "elements": "O Si Si Si O O O Si O O O Si Si O Si O Si Si Si O Si O O Si O O O Si Si O O O O O Si O O Si O O Si O O O O Si O O Si O O O O Si O Si O O O Si Si O O Si O O O O O O O O Hf O O Hf O O O O Hf O O Hf Hf O Hf O O O Hf O Hf O O O O O Hf O Hf O O O Hf O O Hf O O Hf Hf O O Hf O O O O Hf Hf O O O O Hf O Hf O O Hf O O O Hf O O O Hf O Hf O O Hf Ti Li Li Ti O O Li Ti O O O Li O O O Ti O O", "tags": "111000111110010001101110010110011100010110000011001010110000011100100001212122111212211222111112212121112212111121222211221111222212112222221121111111111111111111", "positions_angstrom": [[3.652, 1.723, 14.571], [4.039, 4.739, 11.271], [6.38, 7.406, 9.019], [1.159, 3.825, 5.868], [6.919, 7.622, 5.884], [6.469, 1.469, 6.105], [10.069, 4.111, 9.798], [9.322, 0.876, 11.687], [9.826, 8.107, 13.517], [9.803, 0.129, 13.025], [8.306, 4.787, 11.621], [8.874, 3.632, 6.193], [10.361, 4.846, 8.369], [1.104, 1.594, 15.176], [3.841, 4.795, 5.672], [1.033, 4.197, 7.455], [7.846, 0.888, 6.782], [7.222, 1.182, 9.807], [4.725, 9.936, 9.79], [4.77, 3.497, 5.273], [6.993, 5.814, 11.404], [10.114, 0.726, 10.268], [1.893, 10.478, 17.3], [8.081, 8.376, 6.767], [1.217, 0.791, 8.105], [7.839, 9.696, 14.419], [1.856, 8.238, 7.285], [2.505, 9.871, 11.746], [0.61, 10.404, 9.317], [8.982, 2.022, 6.487], [10.392, 9.069, 8.737], [5.589, 5.131, 11.735], [5.508, 8.506, 9.824], [3.204, 6.156, 11.328], [2.26, 1.358, 7.002], [3.602, 4.779, 7.271], [3.718, 9.927, 8.495], [9.445, 9.496, 14.21], [2.317, 4.683, 5.079], [7.661, 2.767, 9.968], [2.248, 6.797, 12.506], [7.567, 8.204, 8.327], [1.594, 2.268, 5.853], [10.159, 4.002, 5.242], [4.715, 6.122, 5.35], [6.066, 3.047, 6.156], [3.518, 3.807, 12.434], [5.651, 0.78, 9.744], [0.318, 7.854, 7.761], [0.245, 6.421, 8.534], [1.734, 9.951, 10.351], [8.157, 9.908, 6.226], [6.12, 1.768, 15.414], [4.162, 3.597, 8.213], [4.425, 7.058, 17.016], [8.891, 3.51, 10.751], [7.372, 3.883, 5.632], [3.384, 2.216, 7.814], [7.768, 0.681, 8.368], [3.17, 9.232, 7.119], [5.41, 7.195, 6.36], [4.064, 4.056, 9.769], [7.014, 6.214, 9.863], [2.317, 0.792, 14.449], [5.585, 6.609, 7.875], [2.811, 0.039, 6.226], [4.047, 10.074, 11.262], [9.612, 7.793, 6.64], [8.996, 4.578, 7.516], [4.389, 8.449, 6.428], [5.712, 3.369, 7.728], [10.249, 9.461, 15.644], [4.184, 10.435, 22.492], [2.986, 6.653, 13.996], [5.656, 10.436, 21.107], [3.282, 10.382, 18.796], [2.891, 8.692, 22.864], [8.176, 6.934, 20.913], [7.127, 8.643, 19.326], [7.008, 6.897, 17.35], [1.007, 1.908, 17.289], [8.18, 3.435, 20.914], [9.6, 8.547, 18.472], [4.184, 3.436, 22.495], [6.768, 5.188, 21.398], [1.106, 3.97, 16.665], [9.374, 6.273, 13.113], [5.651, 6.936, 21.105], [0.085, 1.685, 22.915], [0.084, 8.687, 22.917], [8.052, 3.516, 18.763], [9.756, 4.787, 14.48], [5.633, 5.24, 17.39], [4.528, 1.332, 19.326], [1.565, 5.47, 19.155], [2.931, 10.436, 20.906], [5.332, 8.684, 22.92], [5.307, 8.641, 14.812], [9.436, 3.435, 22.495], [1.749, 8.737, 19.252], [1.518, 5.19, 21.393], [3.126, 2.423, 17.108], [1.952, 7.779, 16.915], [4.618, 9.968, 16.972], [1.521, 1.687, 21.392], [0.4, 6.939, 21.102], [7.534, 7.006, 12.302], [6.771, 1.686, 21.4], [9.352, 5.146, 19.289], [9.93, 3.057, 18.151], [6.25, 10.334, 15.464], [5.766, 8.508, 17.799], [5.656, 3.436, 21.108], [6.829, 5.166, 19.253], [1.52, 8.688, 21.39], [0.405, 10.437, 21.101], [0.082, 5.187, 22.918], [5.329, 5.187, 22.921], [9.786, 6.207, 17.095], [3.736, 3.055, 18.948], [9.434, 6.936, 22.494], [8.182, 10.43, 20.914], [4.09, 5.2, 18.722], [7.475, 1.631, 19.185], [4.313, 8.572, 19.166], [8.397, 10.356, 18.761], [2.929, 3.438, 20.911], [9.439, 10.433, 22.494], [8.142, 5.188, 22.868], [8.145, 1.688, 22.869], [8.461, 6.882, 18.799], [2.889, 5.192, 22.864], [10.045, 0.462, 17.86], [7.616, 4.31, 16.854], [6.769, 8.686, 21.398], [2.924, 6.945, 20.908], [0.403, 3.438, 21.102], [2.892, 1.689, 22.863], [4.181, 6.938, 22.493], [5.332, 1.686, 22.92], [2.928, 7.033, 18.685], [1.896, 1.8, 19.215], [8.142, 8.685, 22.871], [3.433, 8.088, 15.383], [4.655, 2.704, 15.984], [6.882, 7.908, 13.88], [3.677, 2.058, 12.66], [8.677, 5.412, 15.814], [2.577, 9.749, 14.845], [4.804, 4.474, 15.597], [0.712, 3.583, 14.821], [0.552, 9.181, 17.312], [2.194, 0.624, 12.76], [9.43, 2.498, 11.9], [7.935, 6.538, 14.735], [3.913, 4.892, 13.991], [2.219, 8.417, 12.332], [0.784, 6.134, 12.443], [5.448, 3.214, 17.738], [0.274, 4.841, 18.013], [7.807, 0.484, 11.176], [7.226, 9.924, 17.141]]}, "structure_after_r2SCAN": {"cell_angstrom": [10.5, 10.5, 28.0], "elements": "O Si Si Si O O O Si O O O Si Si O Si O Si Si Si O Si O O Si O O O Si Si O O O O O Si O O Si O O Si O O O O Si O O Si O O O O Si O Si O O O Si Si O O Si O O O O O O O O Hf O O Hf O O O O Hf O O Hf Hf O Hf O O O Hf O Hf O O O O O Hf O Hf O O O Hf O O Hf O O Hf Hf O O Hf O O O O Hf Hf O O O O Hf O Hf O O Hf O O O Hf O O O Hf O Hf O O Hf Ti Li Li Ti O O Li Ti O O O Li O O O Ti O O", "tags": "111000111110010001101110010110011100010110000011001010110000011100100001212122111212211222111112212121112212111121222211221111222212112222221121111111111111111111", "positions_angstrom": [[3.591, 1.444, 14.47], [4.059, 4.565, 11.284], [6.383, 7.399, 9.021], [1.159, 3.825, 5.868], [6.919, 7.622, 5.884], [6.469, 1.469, 6.105], [10.1, 4.061, 9.775], [9.335, 0.828, 11.694], [9.819, 8.036, 13.237], [9.733, 0.086, 13.057], [8.335, 4.744, 11.559], [8.874, 3.632, 6.193], [10.361, 4.846, 8.369], [1.032, 1.239, 15.104], [3.841, 4.795, 5.672], [1.033, 4.197, 7.455], [7.846, 0.888, 6.782], [7.222, 1.165, 9.804], [4.727, 9.924, 9.786], [4.77, 3.497, 5.273], [6.973, 5.714, 11.382], [10.19, 0.692, 10.314], [1.837, 10.1, 17.192], [8.081, 8.376, 6.767], [1.217, 0.791, 8.105], [7.796, 9.463, 14.334], [1.856, 8.238, 7.285], [2.495, 9.697, 11.68], [0.636, 10.38, 9.313], [8.982, 2.022, 6.487], [10.392, 9.069, 8.737], [5.622, 4.932, 11.684], [5.511, 8.5, 9.816], [3.218, 5.964, 11.305], [2.26, 1.358, 7.002], [3.602, 4.779, 7.271], [3.718, 9.927, 8.495], [9.406, 9.313, 14.106], [2.317, 4.683, 5.079], [7.674, 2.742, 9.959], [2.235, 6.61, 12.445], [7.567, 8.204, 8.327], [1.594, 2.268, 5.853], [10.159, 4.002, 5.242], [4.715, 6.122, 5.35], [6.066, 3.047, 6.156], [3.541, 3.594, 12.413], [5.65, 0.771, 9.756], [0.318, 7.854, 7.761], [0.245, 6.421, 8.534], [1.768, 9.805, 10.269], [8.157, 9.908, 6.226], [6.067, 1.449, 15.324], [4.162, 3.597, 8.213], [4.364, 6.676, 16.919], [8.925, 3.456, 10.728], [7.372, 3.883, 5.632], [3.384, 2.216, 7.814], [7.768, 0.681, 8.368], [3.17, 9.232, 7.119], [5.41, 7.195, 6.36], [4.057, 3.95, 9.768], [6.998, 6.203, 9.867], [2.266, 0.502, 14.365], [5.585, 6.609, 7.875], [2.811, 0.039, 6.226], [4.036, 10.034, 11.256], [9.612, 7.793, 6.64], [8.996, 4.578, 7.516], [4.389, 8.449, 6.428], [5.712, 3.369, 7.728], [10.195, 9.125, 15.536], [4.123, 10.023, 22.368], [2.938, 6.425, 13.936], [5.595, 10.024, 20.983], [3.232, 9.99, 18.683], [2.83, 8.28, 22.74], [8.116, 6.522, 20.788], [7.064, 8.236, 19.2], [6.957, 6.52, 17.228], [0.931, 1.524, 17.208], [8.119, 3.023, 20.79], [9.531, 8.158, 18.368], [4.123, 3.024, 22.37], [6.707, 4.776, 21.274], [0.932, 3.573, 16.52], [9.361, 6.151, 13.057], [5.59, 6.524, 20.981], [0.024, 1.273, 22.791], [0.024, 8.275, 22.793], [7.978, 3.113, 18.626], [9.711, 4.541, 14.332], [5.589, 4.883, 17.288], [4.472, 0.946, 19.198], [1.529, 5.044, 19.03], [2.87, 10.024, 20.782], [5.271, 8.272, 22.796], [5.309, 8.281, 14.825], [9.375, 3.023, 22.371], [1.679, 8.336, 19.128], [1.457, 4.778, 21.269], [3.053, 2.12, 17.004], [1.902, 7.415, 16.802], [4.52, 9.595, 16.883], [1.46, 1.275, 21.267], [0.339, 6.527, 20.978], [7.457, 6.87, 12.342], [6.71, 1.274, 21.276], [9.285, 4.74, 19.187], [9.863, 2.636, 18.094], [6.203, 10.021, 15.387], [5.706, 8.127, 17.672], [5.595, 3.024, 20.984], [6.786, 4.781, 19.129], [1.459, 8.276, 21.266], [0.344, 10.025, 20.977], [0.022, 4.775, 22.793], [5.268, 4.775, 22.796], [9.772, 5.847, 17.03], [3.693, 2.677, 18.844], [9.373, 6.524, 22.37], [8.121, 10.018, 20.79], [4.055, 4.824, 18.623], [7.419, 1.23, 19.06], [4.257, 8.173, 19.05], [8.337, 9.956, 18.662], [2.868, 3.026, 20.786], [9.378, 10.021, 22.37], [8.082, 4.776, 22.744], [8.084, 1.276, 22.745], [8.398, 6.486, 18.69], [2.828, 4.78, 22.74], [9.992, 0.063, 17.772], [7.608, 3.971, 16.718], [6.709, 8.274, 21.274], [2.864, 6.533, 20.784], [0.343, 3.026, 20.978], [2.832, 1.277, 22.739], [4.12, 6.526, 22.369], [5.272, 1.274, 22.796], [2.877, 6.637, 18.566], [1.848, 1.408, 19.097], [8.082, 8.273, 22.746], [3.386, 7.812, 15.347], [4.604, 2.382, 15.893], [6.871, 7.652, 13.922], [3.657, 1.816, 12.587], [8.685, 5.118, 15.712], [2.58, 9.46, 14.713], [4.761, 4.148, 15.506], [0.507, 3.159, 14.702], [0.483, 8.811, 17.224], [2.084, 0.406, 12.694], [9.443, 2.455, 11.893], [8.114, 6.452, 14.734], [3.716, 4.604, 14.019], [2.267, 8.219, 12.213], [0.768, 5.967, 12.373], [5.425, 2.853, 17.636], [0.196, 4.429, 17.934], [7.836, 0.444, 11.137], [7.151, 9.57, 17.054]]}, "run_times": ["melt and quench of 2 cells with the learned potential PET-MAD, 64 runs (162 atoms): 2,114 to 5,623 s each on 4 vCPUs (AMD EPYC, Intel Xeon).", "r²SCAN relaxation, 128 runs (162 atoms): 72 to 1,006 s each on 16 vCPUs (AMD EPYC, Intel Xeon).", "HSE06 single point, 4 runs (162 atoms): 407 to 1,090 s each on 16 vCPUs (AMD EPYC, Intel Xeon)."]}